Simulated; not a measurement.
{"formula": "AgZn2InS4", "space_group": "I-42m", "property": "point defect", "of": {"defect": "Zn on In's site"}, "method": {"name": "r²SCAN supercell at one k-point, searched from several starting structures in PBEsol, corrected for its size, and set against HSE06's band edges", "program": "VASP 6.6.1, with our DFT code for the band edges and the permittivity, and pydefect 0.10.1 for the correction"}, "notes": ["Charges from +1 to −1 were calculated, in a supercell of 48 atoms whose images lie 10.5 Å apart. There, at one mean-value k-point, away from Γ, VASP relaxed nine defect structures with PBEsol, and then, with r²SCAN, the best at each charge that the defect held. A relaxation stops, often at its first step in the second functional, once it is predicted to gain under 4 meV more in the first or 8 meV in the second, and that gain is counted. One that runs out of steps may have up to 50 meV left. The size correction (after Kumagai and Oba) uses a static permittivity of 9.1 to 9.3 by axis.", "The remaining notes are on the crystal's structure and ground state.", "r²SCAN puts Cu's and Ag's filled d levels too high, so such a compound's gap is typically 0.6 to 1.1 eV too narrow, and can close."], "caution": "Some of these results are doubtful; see the notes after them.", "structure": {"cell": {"a": 5.588, "c": 11.236}, "sites": [["Ag", "2a", 0, 0, 0], ["Zn", "4d", 0, 0.5, 0.25], ["In", "2b", 0, 0, 0.5], ["S", "8i", 0.2455, 0.2455, 0.3637]], "relaxed_in": "r²SCAN", "starting_structure": "a calculated one, made by putting other elements into a structure from the Materials Project or the Crystallography Open Database and relaxing it with the learned potential PET-OMat"}, "values": {"host_band_gap_eV": 2.18, "stable_charges": [1, -1], "further_charges_may_be_stable": true, "transition_levels": [{"charges": "+1/-1", "above_valence_band_eV": 0.16, "below_conduction_band_eV": 2.02}], "formation_energy_with_fermi_level_at_valence_band_top_eV": {"+1": 1.04, "-1": 1.35}, "formation_energy_with_fermi_level_in_mid_gap_eV": 0.26, "growth_for_these_energies": {"favours_the_defect": "most", "chemical_potentials_from_elements_at_0_K_eV": {"Zn": -1.93, "In": -2.06}, "in_equilibrium_with": ["the phases into which the crystal would decompose, in its place", "solid ZnS from the Materials Project", "solid AgInS₂ from the Materials Project", "solid AgS₂ (structure by analogy)", "solid Ag₂S from the Materials Project"]}, "opposite_growth": {"chemical_potentials_from_elements_at_0_K_eV": {"Zn": -1.28, "In": -0.93}, "in_equilibrium_with": ["the phases into which the crystal would decompose, in its place", "elemental Ag", "solid ZnS from the Materials Project", "solid AgInS₂ from the Materials Project", "solid AgIn₅S₈ from the Materials Project"], "adds_to_formation_energy_eV": 0.48}}, "ground_state": {"method": "r²SCAN", "program": "our DFT code", "energy_above_hull_meV_per_atom": 18, "magnetic_order": "none"}, "notes_on_the_results": {"notes": ["Aligned by the mean electrostatic potential, HSE06's valence-band top lies 0.46 eV below r²SCAN's, and its conduction-band bottom 0.20 eV above r²SCAN's, whose gap is 1.52 eV with the supercell's settings. Unless it is said below, a deep level stays put while those edges move, so its depth changes by that edge's shift.", "The level (+1/−1) is where those two charges cross, but the charge 0 may be stable between them, since the search for a trapped hole found only one that has at most a quarter of its orbital on any one atom, and whose depth this method can't give. Such a carrier can still be a small polaron that one atom shares with its neighbours. By r²SCAN or r²SCAN+rVV10, with the self-interaction taken out, most that we examined had over two thirds of their orbital on seven atoms. The charge of +1 may not be stable at all, since the state at a charge of 0 may lie lower.", "At a charge of −1, it has 4 S at 2.35 Å, where In had 4 S at 2.47 Å. At a charge of +1, it has 4 S at 2.22 to 2.49 Å, where In had 4 S at 2.47 Å, and lies 0.5 Å off the site, and 2 S atoms have moved 0.9 Å off their sites, and two S have formed a bond of 2.13 Å.", "These energies put the crystal 18 meV per atom above its competing phases of other formulas, which is within the functional's error, so it is taken as level with them, which narrows the chemical potentials' range or fixes them.", "These further numbers aren't settled. A state at a charge of 0 isn't counted, since a carrier might trap itself more deeply. If it is counted, then by r²SCAN's own states, at +1, 0 and −1, the metastable (0/−1) lies 0.10 eV above the valence-band top. A carrier in a wide orbital is counted from its band edge there, and moves with it from r²SCAN to HSE06. The energy of a hole in a wide orbital depends on the cell. At its one k-point, the perfect crystal's highest filled level lies 0.16 eV below the valence-band top. At a charge of 0 the search for a trapped hole found one that is bound by 0.36 eV, but only 18% of it lies on its leading atom. The distortion that traps the hole costs 0.17 eV, so that its light would peak at 1.65 eV.", "With the Fermi level less than 0.82 eV below the conduction-band bottom its energy is below zero, so it would form until it had pushed the Fermi level back.", "The level (+1/−1) lies inside r²SCAN's own valence band, and would leave the gap if it moved with that edge to HSE06's. This Zn has no valence electron left to give once the defect's charge is −1, so at +1 the further holes are on the host's atoms. Only the nearest neighbours are listed, so longer bonds may be left out."], "on_the_method": {"known_error": "This sort of defect wasn't checked systematically, but donors' levels deeper than 0.1 eV were 0.4 eV from measured ones on average, and anion vacancies' 0.6 eV; formation energies were 0.5 eV off for Schottky and Frenkel pairs, nearly all in halides, and a like calculation of neutral oxygen vacancies was 0.8 eV off."}}, "run_times": {"this_property": ["Our DFT code, r²SCAN single point (8 atoms, 75 k-points): 9 s on 4 vCPUs (AMD EPYC).", "Our DFT code, HSE06 single point (8 atoms, 75 k-points): 25 s on 16 vCPUs (AMD EPYC).", "Our DFT code, r²SCAN single point with band energies (8 atoms, 147 k-points, bands at 4 k-points): 10 s on 4 vCPUs (AMD EPYC).", "Our DFT code, r²SCAN DFPT Γ-point phonons, permittivity and Born charges with their ground state (8 atoms, 5×5×5 k-mesh, 7×7×7 k-mesh for the density and further k-points of its own for the field's response): 28 s on 16 vCPUs (AMD EPYC).", "pydefect, finite-size charge corrections, 11 runs: 2 to 3 s each on 4 vCPUs, summing to 27 s.", "Its runs, timed or not, include those on the perfect crystal, and any on an element, but not those behind its hull of competing phases."]}}